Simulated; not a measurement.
{"formula": "LaMn2Si2B", "space_group": "P4/mmm", "property": "surface energy and work function", "of": {"face": "(0 0 1)", "terminations": ["Si, with Mn2B at 1.50 Å beneath it as cut", "La, with Si at 1.26 Å beneath it as cut"]}, "method": {"name": "r²SCAN on a slab", "program": "dft", "known_error": "In our r²SCAN tests on four faces of Fe and Ni, work functions were 0.25 to 1.0 eV too low, and Fe's mean surface energy matched measurement; other magnets' are untested."}, "notes": ["The slab was started in the crystal's magnetic order, and no other was tried at the face.", "The surface stress is rough: in our test on one face of a metal, it went from 0.8 to 1.9 N/m with the mesh and the thickness.", "The moments are sizes, for each element's outermost atoms, however deep those lie. Each is within a sphere whose radius is about 0.4 of its atom's shortest bond, so a change in that bond at the face changes the value by that alone.", "The cut breaks 23.5 La–Mn (3.45 Å), 23.5 La–Si (3.18 Å), 5.9 La–B (2.76 Å) and 5.9 Si–Si (2.52 Å) bonds per nm², for the two new faces together.", "The slab's two sides differ, so its energy and stress are their means, and any pair of numbers is in the order of the terminations.", "The slab is bare and stoichiometric. A learned potential (PET-OMat) chose its cut and starting positions, from which r²SCAN relaxed it, with its middle held. A reconstruction may have been missed, and no other thickness was tried.", "The remaining notes are on the crystal's structure and ground state.", "r²SCAN can give a metal moments that are too large, or that the real one lacks, and can choose the wrong order."], "caution": "The crystal's structure or ground state is in some doubt; see the notes after the results.", "values": {"mean_surface_energy_J_per_m2": 1.51, "work_function_eV": [4.69, 2.65], "mean_tensile_surface_stress_averaged_over_directions_N_per_m": 1.0, "outer_atoms_move_out_from_slab_middle_A": [{"Si": -0.34}, {"La": -0.13}], "moment_within_spheres_of_topmost_atoms_μB": [{"Mn": 2.43}, {"Mn": 2.75}], "their_moment_within_spheres_in_the_crystal_μB": [{"Mn": 2.7}, {"Mn": 2.7}]}, "structure": {"cell": {"a": 4.126, "c": 5.529}, "sites": [["La", "1a", 0, 0, 0], ["Mn", "2e", 0, 0.5, 0.5], ["Si", "2h", 0.5, 0.5, 0.2282], ["B", "1b", 0, 0, 0.5]], "relaxed_in": "r²SCAN", "starting_structure": "a calculated one, made by putting other elements into a structure from the Materials Project or the Crystallography Open Database and relaxing it with the learned potential PET-OMat", "slab": {"atoms": 12, "thickness_A": 11.1, "surface_cell": {"a": 4.13, "b": 4.13, "gamma": 90.0}}}, "ground_state": {"method": "r²SCAN", "program": "dft", "energy_above_hull_meV_per_atom": 111, "magnetic_order": "ferromagnetic", "kind_of_order_is_decided_in_this_method": false}, "notes_on_the_results": {"notes": ["Another cut of this face gives 1.41 J/m².", "The remaining notes are on the crystal's structure and ground state.", "The magnetic order is undecided, since the lowest states are too close to rank with confidence."]}, "run_times": {"this_property": ["The learned potential PET-OMat, first guess at the structure, which DFT may not use (6 atoms): 8 s on 4 vCPUs (Intel Xeon).", "The learned potential PET-OMat, screening and relaxations of candidate slabs, 3 runs (at most 96 atoms): from 38 s (1 face) to 2.0 min (12 faces) on 16 vCPUs, summing to 3.7 min.", "r²SCAN relaxation in a fixed cell, 6 runs (spin-polarised, cell with vacuum): from 17 s (12 atoms, 81 k-points, 6 steps) to 2.8 min (48 atoms, 27 k-points, 5 steps) on 16 vCPUs, summing to 6.7 min.", "r²SCAN single point, 12 runs (spin-polarised): from 17 s (6 atoms, 2,240 k-points) to 90 s (48 atoms, 56 k-points, cell with vacuum) on 16 vCPUs, summing to 7.7 min.", "Together these used 4.8 vCPU-hours.", "These runs were for 6 cuts of its faces together."]}}